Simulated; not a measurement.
{"formula": "TlAg3MnSe4", "space_group": "P-43m", "property": "relaxed structure and formation energy", "method": {"name": "r²SCAN+rVV10", "program": "our DFT code"}, "notes": ["A learned potential took the relaxation's first steps, and DFT finished it. No distortion of lower symmetry was looked for, except any that an order of spins or orbitals brings, so the crystal may be unstable against one.", "The values with spin–orbit coupling rest on a further run, with no atom moved and the spins started along c. All the others leave it out. In our tests on six compounds, our DFT code and VASP differed by 0.01 eV per atom on average in the coupling's effect on the formation energy.", "The hull is built from a list of measured and predicted phases of these elements, in the same method. Most of those were relaxed by a learned potential and then loosely by DFT, which in a few left the potential's cell as it was.", "In our tests the cohesive energies of 22 transition metals missed by 0.4 eV per atom on average, and a compound carries its elements' errors in proportion.", "Without spin–orbit coupling, which lowers free atoms of Tl, Pb, Bi and Po, the cohesive energy is too high.", "The states at the Fermi level are averaged over about 0.1 eV.", "Our list of phases has no other structure of this formula, so none was compared.", "r²SCAN+rVV10 can give a metal moments that are too large, or that the real one lacks, and can choose the wrong order."], "caution": "Some of these results are doubtful; see the notes after them.", "structure": {"cell": {"a": 6.243}, "sites": [["Tl", "1a", 0, 0, 0], ["Ag", "3c", 0, 0.5, 0.5], ["Mn", "1b", 0.5, 0.5, 0.5], ["Se", "4e", 0.2737, 0.2737, 0.2737]], "relaxed_in": "r²SCAN+rVV10", "before_relaxation": {"source": "a calculated one from the Open Quantum Materials Database", "space_group": "P-43m", "cell": {"a": 6.334}, "sites": [["Tl", "1a", 0, 0, 0], ["Ag", "3c", 0, 0.5, 0.5], ["Mn", "1b", 0.5, 0.5, 0.5], ["Se", "4e", 0.2773, 0.2773, 0.2773]]}}, "values": {"formation_energy_eV_per_atom": -0.245, "energy_above_hull_meV_per_atom": 126, "cohesive_energy_eV_per_atom": 3.15, "band_gap_eV": 0.0, "states_at_fermi_level_per_eV_per_atom": 0.42, "unenhanced_sommerfeld_coefficient_mJ_per_K2_per_mol_of_atoms": 1.0, "density_g_per_cm3": 6.14, "volume_Å3_per_atom": 27.03, "magnetic_order": "ferromagnetic", "kind_of_order_is_decided_in_this_method": true, "net_moment_μB_per_formula_unit": 3.0, "formation_energy_with_spin_orbit_eV_per_atom": -0.231, "band_gap_with_spin_orbit_eV": 0.0, "states_at_fermi_level_with_spin_orbit_per_eV_per_atom": 0.42, "dimensions_of_bonding": 3, "is_polar": false, "nearest_neighbours_Å": {"Mn–Se": 2.45, "Ag–Se": 2.63, "Tl–Se": 2.96}, "neighbours": {"Tl": "4 Se at 2.96 Å [TlSe₄ tetrahedron]", "Ag": "4 Se at 2.63 Å and 2 Mn at 3.12 Å [AgSe₄ tetrahedron, angles 99 to 115°]", "Mn": "4 Se at 2.45 Å and 6 Ag at 3.12 Å [MnSe₄ tetrahedron]", "Se": "1 Mn at 2.45 Å, 3 Ag at 2.63 Å and 1 Tl at 2.96 Å"}, "lowest_mixture_of_other_formulas": [{"formula": "TlAg3Se2", "space_group": "Pbcn", "share_of_atoms": 0.667, "formation_energy_eV_per_atom": -0.214, "structure_is_by_analogy": true}, {"formula": "MnSe2", "space_group": "P-3m1", "share_of_atoms": 0.333, "formation_energy_eV_per_atom": -0.685, "structure_is_by_analogy": true}], "energy_above_that_mixture_meV_per_atom": 126}, "notes_on_the_results": {"notes": ["Through its 4 Se, Tl shares corners with 12 Ag and 4 Mn. Through its 4 Se, Ag shares edges with 2 Mn, and corners with 4 Tl and 8 Ag (Ag–Se–Ag 114°). Through its 4 Se, Mn shares edges with 6 Ag, and corners with 4 Tl.", "The formation energy is relative to hcp Tl, fcc Ag, antiferromagnetic δ-Mn (lower in r²SCAN+rVV10 than its usual form) and trigonal Se.", "The MnSe₂ in the mixture lies 50 meV per atom below a measured form, which is in space group Pa-3 (COD 1010097).", "The Mn ions lie on a symmetry axis and, by a rough count from the net moment, may have their d level partly filled. Uniform strains that split it led to no clearly lower state, but no run started from a Jahn–Teller distortion that alternates from ion to ion. So r²SCAN+rVV10 could have missed a gap that needs such a distortion, or an order of the orbitals or charges."], "on_the_method": {"known_error": "On compounds with a large volume per atom in our tests, it missed measured formation enthalpies by 0.06 eV per atom and volumes by 1.7% on average. Its competing phases and elements may have used any of our builds. Put on one zero, their energies agreed within 0.13 meV per atom in nine of ten, but about one magnetic run in fifty ended in another state."}}, "run_times": {"relaxation_and_ground_state": ["The learned potential PET-OMat, first guess at the structure, which DFT may not use (9 atoms): 9 s on 4 vCPUs (AMD EPYC).", "Our DFT code, r²SCAN+rVV10 single point, 7 runs (9 atoms, spin-polarised): from 17 s (54 k-points) to 34 s (5×5×5 k-mesh, light settings) on 4 vCPUs (Intel Xeon), summing to 3.2 min.", "Our DFT code, r²SCAN+rVV10 single point, 8 runs (spin-polarised): from 16 s (9 atoms, 500 k-points) to 3.0 min (36 atoms, 98 k-points) on 16 vCPUs, summing to 7.2 min.", "Our DFT code, r²SCAN+rVV10 relaxation, 3 runs (spin-polarised, 5 steps): from 24 s (9 atoms, 256 k-points) to 1.7 min (36 atoms, 36 k-points) on 16 vCPUs, summing to 3.0 min.", "Our DFT code, r²SCAN+rVV10 single point with band energies, 2 runs (9 atoms, 500 k-points, spin-polarised): 18 s (bands at 15 k-points) and 23 s (bands at 44 k-points) on 16 vCPUs (Intel Xeon).", "Our DFT code, r²SCAN+rVV10 single point with density of states (9 atoms, 5×5×5 k-mesh, 10×10×10 k-mesh for the density of states, spin-polarised): 24 s on 16 vCPUs (Intel Xeon).", "Our DFT code, r²SCAN+rVV10+SOC single point with density of states (9 atoms, 5×5×5 k-mesh, 10×10×10 k-mesh for the density of states): 73 s on 16 vCPUs (Intel Xeon).", "Together these used 3.5 vCPU-hours."]}}